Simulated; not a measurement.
{"formula": "LiVRhGa", "space_group": "F-43m", "property": "effective masses", "method": {"name": "r²SCAN without spin–orbit coupling or phonons, as the bare bands' conductivity masses, averaged over each edge's carriers at 300 K", "program": "The DFT code and BoltzTraP2 26.3.1", "known_error": "We have no test on the edges of a gap that may lie between d levels, whose masses depend strongly on the functional."}, "notes": ["The distance to the next band is the least at one k-point, among the states within 0.1 eV of the edge.", "The remaining notes are on the crystal's structure and ground state.", "In an intermetallic compound, boride, carbide or silicide of a transition metal, the gap in r²SCAN can be too wide as well as too narrow."], "caution": "Some of these results are doubtful; see the notes after them.", "structure": {"cell": {"a": 5.923}, "sites": [["Li", "4a", 0, 0, 0], ["V", "4c", 0.25, 0.25, 0.25], ["Rh", "4b", 0.5, 0.5, 0.5], ["Ga", "4d", 0.75, 0.75, 0.75]], "relaxed_in": "r²SCAN", "starting_structure": "a calculated one from the Open Quantum Materials Database"}, "values": {"electron_mass_mₑ": 0.66, "electron_density_of_states_mass_mₑ": 1.4, "effective_density_of_conduction_states_at_300_K_per_cm3": 4.2e+19, "conduction_bottom_at": "X", "distance_to_the_next_conduction_band_eV": 0.5, "hole_mass_mₑ": 0.34, "hole_density_of_states_mass_mₑ": 1.1, "effective_density_of_valence_states_at_300_K_per_cm3": 2.8e+19, "valence_top_at": "W", "distance_to_the_next_valence_band_eV": 1.96}, "ground_state": {"method": "r²SCAN", "program": "dft", "energy_above_hull_meV_per_atom": 13, "magnetic_order": "none"}, "notes_on_the_results": {"notes": ["The gap of these bands, 0.37 eV, is well under HSE06's with spin–orbit coupling, 1.01, but HSE06 can overstate the gaps of such compounds, so either may be the nearer."]}, "run_times": {"this_property": ["r²SCAN single point with band energies, 6 runs (4 atoms, 432 k-points): from 6 s (bands at 45 k-points) to 16 s (bands at 320 k-points) on 4 vCPUs (Intel Xeon), summing to 61 s.", "BoltzTraP2, band interpolation and Boltzmann transport (4 atoms, 4 bands, 458 irreducible k-points): 31 s on 4 vCPUs (AMD EPYC).", "Together these used 6.1 vCPU-minutes."]}}